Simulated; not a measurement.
{"material": "Im-3m Cr(111) on Fm-3m Mg₂Sn(111)", "family": "metals on semiconductors and insulators", "design": {"substrate": "Mg2Sn", "film": "Cr", "fit": 1}, "method": "One abrupt interface between two stoichiometric slabs in vacuum, at 0 K, with the film strained to the substrate. Indices are on the axes of each space group's standard setting. Each crystal was relaxed beforehand in r²SCAN+rVV10 in VASP. The learned potential PET-MAD ranked its faces and endings, and with D3 chose the arrangement, and but for magnetic metals and some other magnets set the film's thinning and inner displacements and each slab's far face, which DFT holds as they are. r²SCAN+rVV10 in our DFT code (PAW, 480 eV, dipole correction) relaxed up to 6 Å on each side of the interface, and the same atoms of each slab alone, for up to three pairs of endings. The values are those of the pair with the highest work of separation less the cost of its two cuts, which is the potential's less what the bare slabs gain in DFT. Band edges are those of the unstrained bulk crystals in HSE06, plus any spin–orbit shift from r²SCAN in VASP, lined up by the atoms' potentials in each slab's middle, and followed to the interface along any field there.", "check_against_measurements": {"summary": "The barriers were compared with published measurements on 249 pairs, whatever face was measured and with a pair's two barriers related by its measured gap, and were 0.45 eV off for electrons and 0.53 for holes (root mean square), with the largest misses on wide gaps. Their differences between two substrates under one metal beat predicting none, though for electrons only narrowly without the gaps of over 5 eV, but those between two metals on one substrate didn't: they were 0.44 eV off against 0.38, though 70% of those measured at 0.2 eV or more had the right sign. The works were compared with those of 62 pairs, mostly from liquid drops on ceramics or glass and then raised by 28% (the median by which the solid metals' calculated surface energies exceed their liquids' measured surface tensions), and were 0.76 J/m² too high on average, most of all on nitrides, SiC and diamond, and their differences were worse than predicting none (1.04 against 0.54 J/m²). The dipole is unchecked. Where two metals' barriers were calculated to differ by 0.65 eV or more, the measured difference was typically a third of that, so a ranking of metals is the calculation's, and may not hold in real contacts. The 25 electron barriers that were calculated at 0.6 eV or less, with 1.5 eV or more for holes, were 0.5 eV too low on average. About a fifth of the library was added after this comparison: most of its magnets, ordered alloys and semimetals, every crystal of over 24 atoms, and those with Pr, Nd or a noble gas. Eleven electron barriers with those metals, seven of them Cr's, were then 0.77 eV off, or 0.43 without Cr on BN, which was 2.2 eV too low. Three more were stopped unfinished.", "properties": {"electron barrier": {"bar": "missed, with an error in a change of substrate of 0.63 eV, against a bar of 0.40 and 1.31 for predicting no change", "least_change_taken_as_resolved": "0.65 eV"}, "hole barrier": {"bar": "missed, with an error in a change of substrate of 0.80 eV, against a bar of 0.40 and 1.71 for predicting no change", "least_change_taken_as_resolved": "0.8 eV"}}, "failed": {"a barrier's change between two metals on one substrate": "an error of 0.44 eV, against a bar of 0.40 and 0.38 for predicting no change", "work of separation": "an error in a change of 1.04 J/m², against a bar of 0.45 and 0.54 for predicting no change"}}, "known_limit": "Against measurements of liquid metals on crystals with a gap, this method's works of separation did worse than predicting no change. They are those of ideal, clean faces, and can be many times the measured ones, above all on diamond, SiC and nitrides. Our DFT code often warns that a k-mesh, which is shifted off Γ, lacks the crystal's symmetry. For 107 bulk crystals with that warning, the HSE06 gaps were within 0.1 eV of VASP's. Its effect on the slabs is untested.", "warnings": ["r²SCAN makes chromium's moments several times too large, and its real order is a spin-density wave, so these values needn't be real chromium's.", "Chromium's calculated lattice constant is 2.3% over the measured one, so the strains aren't real chromium's.", "Nothing tests how far the two crystals would react in time, or whether this interface could be grown. Other faces, endings or oxygen contents can give very different values."], "caution": "Some of these results are doubtful; see the notes after them.", "substrate": {"formula": "Mg2Sn", "space_group": "Fm-3m", "lattice_lengths_A": [6.737, 6.737, 6.737], "face": "(111)", "cells_in_the_ending": 1, "outer_planes_before_relaxing": "Mg, Sn at 1.0 Å, Mg at 1.9 Å", "on_the_relaxed_bare_face": "each element's outermost atom lies at a depth of 0.0 Å for Mg and 0.6 Å for Sn", "hse06_gap_eV": 0.04, "r2scan_rvv10_gap_without_spin_orbit_coupling_eV": 0.2, "spin_orbit_coupling_included": true, "bare_ionisation_energy_eV": 3.21, "bare_electron_affinity_eV": 3.17}, "film": {"formula": "Cr", "space_group": "Im-3m", "lattice_lengths_A": [2.951, 2.951, 2.951], "face": "(111)", "cells_in_the_ending": 1, "outer_planes_before_relaxing": "Cr, Cr at 0.9 Å, Cr at 1.7 Å, Cr at 2.6 Å", "space_group_note": "The group is that without the spins. The cell was relaxed in a magnetic order of lower symmetry.", "note": "The lattice lengths are the unstrained crystal's, and the bare levels the strained film's.", "bare_work_function_eV": 3.72}, "fit": "4 cells of Cr(111) on 3 of Mg₂Sn(111), with [1-10] along [1-21], in 59.0 Å² and 110 atoms; the film is strained by −1.1% and −1.1% in the plane and +1.2% along its normal", "values": {"electron_barrier_eV": 0.01, "hole_barrier_eV": 0.03, "work_of_separation_J_per_m2": 2.02, "shortest_distance_across_A": 2.63, "interface_dipole_eV": 0.54}, "standard_errors": {}, "definitions": {"electron_barrier_eV": "The substrate's conduction edge less the Fermi level.", "hole_barrier_eV": "The Fermi level less the substrate's valence edge.", "work_of_separation_J_per_m2": "The energy to part the interface into two relaxed slabs, with the film still strained.", "shortest_distance_across_A": "The shortest distance between an atom of the substrate and one of the film.", "interface_dipole_eV": "How far joining raises the film's levels against the substrate's, from where a common vacuum level puts them."}, "search": ["the learned potential PET-MAD, with D3's dispersion, relaxed 32 placings, and has a work of separation of 2.27 J/m² for this one", "Mg₂Sn ends, before relaxing and in one cell of its face, in Mg, Sn at 1.0 Å, Mg at 1.9 Å", "Cr ends, before relaxing and in one cell of its face, in Cr, Cr at 0.9 Å, Cr at 1.7 Å, Cr at 2.6 Å", "the potential has no spin, and was given V in place of Cr", "in the search, magnetic Cr kept its bulk's structure throughout"], "other_endings": [], "bonding": "shortest distance across 2.63 Å (Cr–Mg, the film's atom first); contacts within 1.17 times their covalent radii and 0.7 Å of both atoms' shortest: Cr–Mg 32.2 per nm² at 2.63–3.21 Å, Cr–Sn 18.7 per nm² at 2.69–3.23 Å", "magnetism": ["bulk Cr is antiferromagnetic, with 2.7 µB on Cr, which came lowest from 3 collinear starts in VASP's r²SCAN before it was relaxed, by 293 meV for each magnetic atom; longer and non-collinear orders weren't tried, and the real crystal's may differ", "in our DFT code's spheres, which differ from VASP's, its magnetic atoms nearest the interface have 2.5 to 2.9 µB on Cr, against 2.9 to 3.2 µB on Cr at the bare face; inside the slab they have 2.4 µB on Cr", "Cr's cells are counted as magnetic ones, and its slab's moments needn't cancel", "with spins started as in the bulk, the joined cell has 1.6 µB, and its parts −1.4"], "moments_of_the_structures_atoms_bohr_magnetons": [0.0, 0.0, 0.0, -0.0, 0.0, 0.0, -0.0, 0.0, -0.0, -0.0, 0.0, 0.0, -0.01, 0.01, -0.01, -0.02, -0.04, -0.0, 0.0, 0.0, 0.0, -0.0, 0.0, 0.0, 0.0, 0.0, -0.0, 0.0, 0.0, 0.0, -0.0, 0.01, 0.0, -0.01, -0.02, 0.01, 0.0, 0.0, 0.0, 0.0, 0.0, 0.0, -0.0, 0.0, 0.0, 0.0, 0.0, -0.0, -0.0, 0.0, -0.01, -0.05, -0.02, 0.02, -3.2, 3.0, -2.46, 2.57, -2.43, 2.46, -2.41, 2.41, -2.41, 2.43, -2.39, 2.44, -2.86, 2.86, -3.2, 3.0, -2.46, 2.57, -2.42, 2.45, -2.41, 2.41, -2.39, 2.41, -2.47, 2.35, -2.55, 2.86, -3.2, 2.99, -2.46, 2.57, -2.42, 2.45, -2.4, 2.41, -2.38, 2.39, -2.37, 2.52, -2.48, 2.84, -3.2, 3.0, -2.45, 2.57, -2.42, 2.46, -2.4, 2.42, -2.42, 2.37, -2.44, 2.46, -2.51, 2.85], "structure": {"cell_A": [[0.0, 8.252, 0.0], [-7.146, -4.126, 0.0], [0.0, 0.0, 48.0]], "symbols": "Mg Sn Mg Mg Sn Mg Mg Sn Mg Mg Sn Mg Mg Sn Mg Mg Sn Mg Mg Sn Mg Mg Sn Mg Mg Sn Mg Mg Sn Mg Mg Sn Mg Mg Sn Mg Mg Sn Mg Mg Sn Mg Mg Sn Mg Mg Sn Mg Mg Sn Mg Mg Sn Mg Cr Cr Cr Cr Cr Cr Cr Cr Cr Cr Cr Cr Cr Cr Cr Cr Cr Cr Cr Cr Cr Cr Cr Cr Cr Cr Cr Cr Cr Cr Cr Cr Cr Cr Cr Cr Cr Cr Cr Cr Cr Cr Cr Cr Cr Cr Cr Cr Cr Cr Cr Cr Cr Cr Cr Cr", "substrate_atoms": 54, "positions_from_the_learned_potential_A": [[-4.76, -0.0, 7.16], [-2.38, 1.37, 7.81], [-4.76, 2.75, 8.9], [-2.38, 1.37, 10.78], [-4.76, 2.75, 11.79], [-4.76, 0.0, 12.76], [-4.76, 2.75, 14.7], [-4.76, 0.0, 15.68], [-2.38, 1.38, 16.65], [-4.76, 0.0, 18.59], [-2.38, 1.38, 19.57], [-4.76, 2.75, 20.54], [-2.38, 1.38, 22.48], [-4.76, 2.75, 23.46], [-4.73, 0.0, 24.14], [-5.25, 2.96, 26.83], [-5.01, 0.12, 26.8], [-2.64, 1.16, 27.65], [-7.14, 4.13, 7.16], [-4.76, 5.5, 7.81], [-7.14, -1.38, 8.9], [-4.76, 5.5, 10.78], [-7.15, -1.38, 11.79], [0.0, 0.0, 12.76], [-7.15, -1.38, 14.7], [0.0, 0.0, 15.68], [-4.76, -2.75, 16.65], [0.0, 0.0, 18.59], [-4.76, -2.75, 19.57], [-7.15, -1.38, 20.54], [-4.76, -2.75, 22.48], [-0.0, 2.75, 23.46], [-7.1, 4.14, 24.36], [-0.09, 2.54, 26.33], [-7.1, -3.69, 28.41], [-3.65, -1.62, 28.43], [-2.38, 4.13, 7.16], [-0.0, 5.5, 7.81], [-2.38, 6.87, 8.9], [-7.14, 1.37, 10.78], [-2.38, 6.88, 11.79], [-2.38, 4.13, 12.76], [-2.38, 6.88, 14.7], [-2.38, 4.13, 15.68], [-0.0, 5.5, 16.65], [-2.38, 4.13, 18.59], [0.0, 5.5, 19.57], [-2.38, 6.88, 20.54], [0.0, 5.5, 22.48], [-2.38, 6.88, 23.46], [-2.48, 4.11, 24.54], [-1.43, 6.64, 26.38], [-2.61, 4.13, 27.58], [-7.12, 0.54, 28.46], [-5.96, -1.62, 40.84], [-1.19, 2.51, 39.98], [-0.0, 4.57, 39.12], [-5.96, -1.62, 38.25], [-1.19, 2.51, 37.39], [-0.0, 4.57, 36.53], [-5.96, -1.62, 35.67], [-1.19, 2.51, 34.8], [-0.0, 4.57, 33.94], [-5.96, -1.62, 33.08], [-1.19, 2.51, 32.22], [-0.0, 4.57, 31.35], [-5.96, -1.62, 30.49], [-1.19, 2.51, 29.63], [-5.96, 2.51, 40.84], [-1.19, 6.63, 39.98], [-0.0, 0.45, 39.12], [-5.96, 2.51, 38.25], [-1.19, 6.63, 37.39], [-0.0, 0.45, 36.53], [-5.96, 2.51, 35.67], [-1.19, 6.63, 34.8], [-0.0, 0.45, 33.94], [-5.96, 2.51, 33.08], [-1.19, 6.63, 32.22], [-0.0, 0.45, 31.35], [-5.96, 2.51, 30.49], [-1.19, 6.63, 29.63], [-2.38, 0.45, 40.84], [-4.77, 0.45, 39.98], [-3.57, 2.51, 39.12], [-2.38, 0.45, 38.25], [-4.77, 0.45, 37.39], [-3.57, 2.51, 36.53], [-2.38, 0.45, 35.67], [-4.77, 0.45, 34.8], [-3.57, 2.51, 33.94], [-2.38, 0.45, 33.08], [-4.77, 0.45, 32.22], [-3.57, 2.51, 31.35], [-2.38, 0.45, 30.49], [-4.77, 0.45, 29.63], [-2.38, 4.57, 40.84], [-4.77, 4.57, 39.98], [-3.57, -1.62, 39.12], [-2.38, 4.57, 38.25], [-4.77, 4.57, 37.39], [-3.57, -1.62, 36.53], [-2.38, 4.57, 35.67], [-4.77, 4.57, 34.8], [-3.57, -1.62, 33.94], [-2.38, 4.57, 33.08], [-4.77, 4.57, 32.22], [-3.57, -1.62, 31.35], [-2.38, 4.57, 30.49], [-4.77, 4.57, 29.63]], "relaxed_positions_A": [[-4.76, -0.0, 7.16], [-2.38, 1.37, 7.81], [-4.76, 2.75, 8.9], [-2.38, 1.37, 10.78], [-4.76, 2.75, 11.79], [-4.76, 0.0, 12.76], [-4.76, 2.75, 14.7], [-4.76, 0.0, 15.68], [-2.38, 1.38, 16.65], [-4.76, 0.0, 18.59], [-2.38, 1.38, 19.57], [-4.76, 2.75, 20.54], [-2.38, 1.38, 22.48], [-4.76, 2.75, 23.46], [-4.74, -0.0, 24.16], [-5.19, 2.98, 26.79], [-5.0, 0.18, 26.82], [-2.6, 1.1, 27.72], [-7.14, 4.13, 7.16], [-4.76, 5.5, 7.81], [-7.14, -1.38, 8.9], [-4.76, 5.5, 10.78], [-7.15, -1.38, 11.79], [0.0, 0.0, 12.76], [-7.15, -1.38, 14.7], [0.0, 0.0, 15.68], [-4.76, -2.75, 16.65], [0.0, 0.0, 18.59], [-4.76, -2.75, 19.57], [-7.15, -1.38, 20.54], [-4.76, -2.75, 22.48], [0.0, 2.75, 23.46], [-7.11, 4.14, 24.32], [-0.05, 2.58, 26.39], [-7.05, -3.7, 28.4], [-3.84, -1.66, 28.53], [-2.38, 4.13, 7.16], [-0.0, 5.5, 7.81], [-2.38, 6.87, 8.9], [-7.14, 1.37, 10.78], [-2.38, 6.88, 11.79], [-2.38, 4.13, 12.76], [-2.38, 6.88, 14.7], [-2.38, 4.13, 15.68], [0.0, 5.5, 16.65], [-2.38, 4.13, 18.59], [0.0, 5.5, 19.57], [-2.38, 6.88, 20.54], [0.0, 5.5, 22.48], [-2.38, 6.88, 23.46], [-2.45, 4.1, 24.55], [-1.48, 6.63, 26.44], [-2.56, 4.13, 27.63], [-7.06, 0.53, 28.6], [-5.97, -1.63, 40.79], [-1.21, 2.49, 39.92], [-0.02, 4.56, 39.06], [-5.97, -1.63, 38.2], [-1.21, 2.49, 37.34], [-0.02, 4.56, 36.47], [-5.97, -1.63, 35.61], [-1.21, 2.5, 34.77], [-0.01, 4.56, 33.9], [-5.97, -1.63, 33.04], [-1.2, 2.5, 32.2], [-0.01, 4.57, 31.34], [-5.97, -1.64, 30.43], [-1.26, 2.5, 29.67], [-5.97, 2.49, 40.79], [-1.21, 6.62, 39.92], [-0.02, 0.43, 39.06], [-5.97, 2.49, 38.2], [-1.21, 6.62, 37.34], [-0.02, 0.43, 36.47], [-5.97, 2.49, 35.61], [-1.21, 6.62, 34.77], [-0.02, 0.43, 33.9], [-5.98, 2.5, 33.06], [-1.23, 6.62, 32.2], [-0.01, 0.44, 31.34], [-6.04, 2.5, 30.5], [-1.31, 6.65, 29.64], [-2.4, 0.43, 40.79], [-4.78, 0.43, 39.92], [-3.59, 2.49, 39.06], [-2.4, 0.43, 38.2], [-4.78, 0.43, 37.34], [-3.59, 2.49, 36.47], [-2.4, 0.43, 35.61], [-4.78, 0.43, 34.76], [-3.59, 2.49, 33.91], [-2.39, 0.43, 33.06], [-4.78, 0.44, 32.18], [-3.56, 2.49, 31.4], [-2.37, 0.43, 30.48], [-4.65, 0.67, 29.65], [-2.4, 4.56, 40.79], [-4.78, 4.56, 39.92], [-3.59, -1.63, 39.06], [-2.4, 4.56, 38.2], [-4.78, 4.56, 37.34], [-3.59, -1.63, 36.47], [-2.4, 4.56, 35.61], [-4.78, 4.56, 34.77], [-3.6, -1.63, 33.9], [-2.4, 4.57, 33.06], [-4.77, 4.55, 32.19], [-3.62, -1.63, 31.32], [-2.38, 4.58, 30.49], [-4.68, 4.29, 29.64]], "largest_force_eV_per_A": 0.044}, "notes_on_the_results": {"warnings": ["r²SCAN all but closes Mg₂Sn's gap, so its edges are less sure.", "The joined cell has rearranged, moving an atom of Mg in Mg₂Sn by 1.4 Å, and another search could end elsewhere."]}, "run_times": ["structure search with the learned potential PET-MAD and D3 (110 atoms): 195 s on 16 vCPUs (AMD EPYC).", "r²SCAN+rVV10 potentials and edges of a bulk crystal in our DFT code (3 atoms): 4 s on 16 vCPUs (AMD EPYC).", "HSE06 band edges of a bulk crystal in our DFT code (3 atoms): 6 s on 16 vCPUs (AMD EPYC).", "r²SCAN+rVV10 relaxation of a slab in our DFT code, 3 runs (54 to 110 atoms): 19 to 1,098 s each on 16 vCPUs (AMD EPYC, Intel Xeon).", "r²SCAN+rVV10 single point of a slab in our DFT code (110 atoms): 427 s on 60 vCPUs (Intel Xeon).", "r²SCAN+rVV10 single point of a slab in our DFT code, 2 runs (54 to 56 atoms): 41 to 55 s each on 16 vCPUs (AMD EPYC)."]}